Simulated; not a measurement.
{"formula": "Fe11Ga13O32", "space_group": "P-1", "property": "band gap", "method": {"name": "HSE06, without phonons or spin–orbit coupling", "program": "dft", "known_error": "In our tests on 44 magnetic insulators of 3d metals, HSE06 missed the measured gap, mostly an edge of absorption, by 0.7 eV on average, and was usually too wide."}, "notes": ["The least direct gap is taken within one spin.", "Coordinates of k are in the reciprocal axes of the conventional cell.", "The remaining notes are on the crystal's structure and ground state.", "r²SCAN+U can choose the wrong magnetic order, or give one to a crystal that really has none.", "With a U, an order of the d orbitals can distort a crystal far more than it really does."], "caution": "The crystal's structure or ground state is in some doubt; see the notes after the results.", "structure": {"cell": {"a": 5.838, "b": 5.885, "c": 19.864, "alpha": 82.14, "beta": 81.63, "gamma": 60.85}, "sites": [["Fe", "1a", 0, 0, 0], ["Fe", "2i", 0.1264, 0.1212, 0.1234], ["Fe", "2i", 0.1265, 0.6253, 0.6255], ["Fe", "2i", 0.3752, 0.8766, 0.8755], ["Fe", "2i", 0.3772, 0.8766, 0.3738], ["Fe", "2i", 0.3807, 0.3736, 0.3742], ["Ga", "1h", 0.5, 0.5, 0.5], ["Ga", "2i", 0.0922, 0.0954, 0.7231], ["Ga", "2i", 0.1274, 0.6223, 0.1241], ["Ga", "2i", 0.1481, 0.1625, 0.5282], ["Ga", "2i", 0.2514, 0.2519, 0.2489], ["Ga", "2i", 0.3363, 0.3557, 0.9708], ["Ga", "2i", 0.4061, 0.3998, 0.7806], ["O", "2i", 0.0442, 0.5605, 0.813], ["O", "2i", 0.0488, 0.0801, 0.818], ["O", "2i", 0.0602, 0.0837, 0.3089], ["O", "2i", 0.0639, 0.5513, 0.3109], ["O", "2i", 0.1675, 0.1976, 0.9374], ["O", "2i", 0.1797, 0.1894, 0.4337], ["O", "2i", 0.1827, 0.7021, 0.9397], ["O", "2i", 0.209, 0.6702, 0.4401], ["O", "2i", 0.3013, 0.3253, 0.066], ["O", "2i", 0.3061, 0.8029, 0.0619], ["O", "2i", 0.309, 0.8063, 0.5607], ["O", "2i", 0.3107, 0.3309, 0.5605], ["O", "2i", 0.4166, 0.4447, 0.1874], ["O", "2i", 0.4263, 0.4374, 0.686], ["O", "2i", 0.4282, 0.9543, 0.1909], ["O", "2i", 0.4505, 0.9188, 0.6928]], "relaxed_in": "r²SCAN+U (U = 2.5 eV on Fe)", "starting_structure": "a calculated one from the Materials Project"}, "values": {"band_gap_eV": 1.04, "gap_type": "between opposite spins", "valence_top_at": "zone-boundary point k = (0, 0.5, 0.5)", "conduction_bottom_at": "zone-boundary point k = (0.5, 0, 0.5)", "least_direct_gap_eV": 1.08, "least_direct_gap_at": "zone-boundary point k = (0.5, 0, 0.5)", "sizes_of_the_largest_moments_within_atomic_spheres_μB": {"Fe": 4, "O": 0.12}}, "ground_state": {"method": "r²SCAN+U", "program": "dft", "energy_above_hull_meV_per_atom": 16, "band_gap_eV": 0.62, "magnetic_order": "ferrimagnetic", "kind_of_order_is_decided_in_this_method": false}, "notes_on_the_results": {"notes": ["The valence top is in the minority spin, and the conduction bottom in the other.", "The remaining notes are on the crystal's structure and ground state.", "The crystal's relaxation began in space group C2/m with 56 atoms in the primitive cell, and didn't keep that symmetry.", "The magnetic order is undecided, since the lowest states are too close to rank with confidence.", "The gap depends on the order: in r²SCAN+U and on the same k-points, another state, with a net moment of 47.0 μB per formula unit, has a gap that is 0.07 eV narrower."]}, "run_times": {"this_property": ["HSE06 single point with band energies, 2 runs (56 atoms, 16 k-points, bands at 4 k-points, spin-polarised): 4.0 to 5.4 min each on 32 vCPUs (AMD EPYC).", "PBEsol+U single point, 2 runs (56 atoms, 9 k-points, spin-polarised): 45 s to 2.4 min each on 4 vCPUs.", "PBEsol+U search for the lowest filling of the orbitals (56 atoms, 9 k-points, spin-polarised, light settings): 12 min on 4 vCPUs (Intel Xeon Platinum 8124M).", "Together these used 6.1 vCPU-hours."]}}